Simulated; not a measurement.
{"formula": "MgZr2Sn", "space_group": "P4/mmm", "property": "Mössbauer parameters", "of": {"nucleus": "119Sn"}, "method": {"name": "r²SCAN", "program": "dft", "known_error": "In our tests its isomer shifts missed 27 measured ones by 0.12 mm/s on average, and its splittings were typically a quarter off, and too large for tin(II)."}, "notes": ["The parameters are for atoms at rest. Velocities are for the γ ray of 23.87 keV. The splitting has the sign of eQVzz, for the excited level's tabulated quadrupole moment Q of −132 mb (Stone, IAEA, INDC(NDS)-0833, 2021).", "The isomer shift is against CaSnO₃ or SnO₂, from the density at the nucleus by a straight line that is fitted to the measured shifts of 27 sites. How well it ranks similar crystals hasn't been tested.", "Spin–orbit coupling is left out, which can move the gradients at and beside Sn. In our tests it moved some heavy elements' by next to nothing, and Bi's in Bi₂Se₃ by over half."], "structure": {"cell": {"a": 4.387, "c": 4.521}, "sites": [["Mg", "1a", 0, 0, 0], ["Zr", "2e", 0, 0.5, 0.5], ["Sn", "1c", 0.5, 0.5, 0]], "relaxed_in": "r²SCAN", "starting_structure": "a calculated one from the Alexandria database"}, "values": {"sites": {"Sn": {"isomer_shift_mm_per_s": 1.57, "quadrupole_splitting_mm_per_s": 0.71, "Vzz_1e21_V_per_m2": -8.57, "asymmetry": 0, "Vzz_axis": "along c"}}}, "ground_state": {"method": "r²SCAN", "program": "dft", "energy_above_hull_meV_per_atom": 88, "magnetic_order": "none"}, "notes_on_the_results": {"notes": ["By Löwdin's projections, Sn's valence shell holds 1.41 s and 3.48 p electrons, of which the p orbital along the axis of Vzz holds 1.15 electrons, and the two across it 1.17 each on average. These counts move charge from anions to cations, so they compare only between sites with like neighbours, and to about 0.03 electron. In our tests an imbalance of under 0.2 electron followed the gradient poorly. In a few test crystals an s electron was worth about +3.6 mm/s of shift, and a p electron −0.4."]}, "run_times": {"this_property": ["r²SCAN single point with electric field gradients (4 atoms, 11,016 k-points): 17 s on 16 vCPUs (Intel Xeon).", "r²SCAN single point with electric field gradients (4 atoms, 4,394 k-points): 24 s on 4 vCPUs (Intel Xeon).", "r²SCAN single point (4 atoms, 2,420 k-points): 25 s on 4 vCPUs (Intel Xeon).", "Together these used 7.8 vCPU-minutes."]}}